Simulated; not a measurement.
{"formula": "C15H12S4", "space_group": "P2_12_12", "property": "Bader charges", "method": {"name": "r²SCAN+rVV10, with Bader's analysis of the density", "program": "our DFT code", "known_error": "In our tests on over 100 crystals, our DFT code's and VASP's mean charges of an element differed by 0.01 e in the median, and by about 0.3 e at most, in perchlorates, where our DFT code's match a calculation with all the electrons."}, "notes": ["Sites are numbered by element in the order of the structure's list, and are given only where an element's atoms differ by 0.05 e or more.", "A Bader charge is not an oxidation state: in a salt it's usually smaller, and in an alloy it also counts how the atoms share the space.", "Our own script averages the atoms' charges, and gives any maximum of the density on a bond between two like atoms of a non-metal or metalloid to those atoms."], "caution": "The crystal's structure or ground state is in some doubt; see the notes after the results.", "structure": {"cell": {"a": 11.495, "b": 14.403, "c": 4.105}, "sites": [["C", "2a", 0, 0, 0.1852], ["C", "4c", -0.0002, 0.2819, 0.7471], ["C", "4c", -0.0015, 0.3643, 0.9212], ["C", "4c", 0.1055, 0.1404, 0.5429], ["C", "4c", 0.1025, 0.2297, 0.7181], ["C", "4c", 0.0997, 0.3969, 0.0672], ["C", "4c", 0.2042, 0.2643, 0.8632], ["C", "4c", 0.2028, 0.3472, 0.0343], ["H", "4c", 0.0824, 0.5976, 0.9431], ["H", "4c", 0.0802, 0.7407, 0.632], ["H", "4c", 0.0771, 0.0119, 0.036], ["H", "4c", 0.0987, 0.4604, 0.2091], ["H", "4c", 0.2183, 0.8729, 0.8527], ["H", "4c", 0.2163, 0.7245, 0.1586], ["S", "4c", 0.0316, 0.8966, 0.4123], ["S", "4c", 0.2246, 0.0786, 0.4847]], "relaxed_in": "r²SCAN+rVV10", "starting_structure": "a measured one from the Crystallography Open Database"}, "values": {"mean_charges_e": {"C": -0.11, "H": 0.08, "S": 0.18}, "charges_of_unlike_sites_e": {"C1": -0.24, "C2": -0.04, "C3": -0.02, "C4": -0.55, "C5": 0.01, "C6": -0.04, "C7": -0.03, "C8": -0.02, "H1": 0.07, "H2": 0.06, "H3": 0.13, "H4": 0.06, "H5": 0.06, "H6": 0.08}, "mean_basin_volumes_Å3": {"C": 10.9, "H": 6.0, "S": 26.1}}, "ground_state": {"method": "r²SCAN+rVV10", "program": "our DFT code", "energy_above_hull_meV_per_atom": 175, "magnetic_order": "none"}, "notes_on_the_results": {"notes": ["The remaining notes are on the crystal's structure and ground state.", "Its volume ends 6% smaller than in the measured structure from which it began. The calculation leaves out thermal and zero-point expansion.", "In our tests on crystals of molecules, so narrow a gap in r²SCAN+rVV10 was typically 25 to 40% narrower than HSE06's, which may itself be too narrow."]}, "run_times": {"this_property": ["Our DFT code, r²SCAN+rVV10 single point with Bader charges (62 atoms, 56 k-points): 70 s on 16 vCPUs (Intel Xeon)."]}}